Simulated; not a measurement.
{"formula": "Ca6Ag5Au", "space_group": "Cmmm", "property": "electric field gradients and quadrupole couplings", "method": {"name": "r²SCAN", "program": "dft", "known_error": "In our tests on 74 crystals, 83 quadrupole couplings of various elements lay typically 10% from the measured ones, and within 25% four times in five, though small ones can be far off."}, "notes": ["Spin–orbit coupling is left out, which can move the gradients at and beside Au. In our tests it moved some heavy elements' by next to nothing, and Bi's in Bi₂Se₃ by over half."], "caution": "Some of these results are doubtful; see the notes after them.", "structure": {"cell": {"a": 5.199, "b": 15.61, "c": 7.307}, "sites": [["Ca", "4k", 0, 0, 0.2558], ["Ca", "8n", 0, 0.3362, 0.2522], ["Ag", "2b", 0.5, 0, 0], ["Ag", "4i", 0, 0.1672, 0], ["Ag", "4j", 0, 0.1718, 0.5], ["Au", "2c", 0.5, 0, 0.5]], "relaxed_in": "r²SCAN", "starting_structure": "a calculated one from the Alexandria database"}, "values": {"sites": null}, "ground_state": {"method": "r²SCAN", "program": "dft", "energy_above_hull_meV_per_atom": 28, "magnetic_order": "none"}, "notes_on_the_results": {"notes": ["The gradients are for atoms at rest. Vzz is the tensor's principal value of largest size, in 10²¹ V/m², and η its asymmetry. C_Q is the size of eQVzz/h, for ¹⁹⁷Au, which has spin 3/2 and Q = +547 mb (Stone, IAEA, INDC(NDS)-0833, 2021). A site's number counts its element's sites in the structure's order. None is given as a value, since a gradient at Au didn't settle.", "The gradient at Au didn't settle, since its Vzz of about +1.40 changes by 1.56 on a coarser mesh of k-points.", "Vzz at other sites: Ca1 −0.35 (with η = 0.93, so of unsure sign), Ca2 −0.21, Ag1 −0.67, Ag2 −0.36 (with η = 0.81, so of unsure sign), Ag3 +0.50. Vzz at Ca2 and Ag is unsure, since it changes much with the k-points.", "At another element's site that isn't called unsure, a coarser mesh of k-points may change the gradient by up to a quarter, or by 0.04 × 10²¹ V/m² where it is small."]}, "run_times": {"this_property": ["r²SCAN single point with electric field gradients, 2 runs (12 atoms, 800 eV cutoff): 27 s (320 k-points) and 50 s (576 k-points) on 16 vCPUs (AMD EPYC)."]}}